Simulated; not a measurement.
{"formula": "HfPdSn", "space_group": "P6_3mc", "property": "electric field gradients and quadrupole couplings", "method": {"name": "r²SCAN", "program": "our DFT code", "known_error": "In our tests on 74 crystals, 83 quadrupole couplings of various elements lay typically 10% from the measured ones, and within 25% four times in five, though small ones can be far off."}, "notes": ["The gradients are for atoms at rest. Vzz is the tensor's principal value of largest size. A coupling is the size of eQVzz/h, for the isotope's tabulated quadrupole moment Q (Stone, IAEA, INDC(NDS)-0833, 2021).", "Spin–orbit coupling is left out, which can move the gradients at and beside Hf and Sn. In our tests it moved some heavy elements' by next to nothing, and Bi's in Bi₂Se₃ by over half.", "The gradient at Pd is what is left of large parts that cancel. In our repeats of gradients over 0.3 × 10²¹ V/m² that passed our other checks, our DFT code's and VASP's sizes differed by over a quarter at 3 of 36 sites of Pd and 12 of 55 of Pt."], "caution": "Some of these results are doubtful; see the notes after them.", "values": {"sites": {"Hf": {"Vzz_1e21_V_per_m2": -4.82, "asymmetry": 0.0, "Vzz_axis": "along c", "isotope": "177Hf", "quadrupole_coupling_size_MHz": 393, "highest_NQR_line_MHz": 84.2}, "Pd": {"Vzz_1e21_V_per_m2": -0.88, "asymmetry": 0.0, "isotope": "105Pd", "quadrupole_coupling_size_MHz": 14.1, "highest_NQR_line_MHz": 4.23}, "Sn": {"Vzz_1e21_V_per_m2": 6.46, "asymmetry": 0.0}}}, "structure": {"cell": {"a": 4.478, "c": 6.899}, "sites": [["Hf", "2a", 0, 0, 0], ["Pd", "2b", "1/3", "2/3", 0.15], ["Sn", "2b", "1/3", "2/3", 0.76]], "relaxed_in": "r²SCAN", "starting_structure": "a calculated one from the Open Quantum Materials Database"}, "ground_state": {"method": "r²SCAN", "program": "our DFT code", "energy_above_hull_meV_per_atom": 100, "magnetic_order": "none"}, "notes_on_the_results": {"notes": ["At Pd and Sn, a coarser mesh of k-points may change the gradient by up to a quarter, or by 0.04 × 10²¹ V/m² where it is small.", "The remaining notes are on the crystal's structure and ground state.", "The crystal lies 100 meV per atom above another structure of this formula, a measured one (COD 1527754) in space group F-43m."]}, "run_times": {"this_property": ["Our DFT code, r²SCAN single point with electric field gradients, 2 runs (6 atoms): 28 s (1,764 k-points) and 59 s (3,888 k-points) on 4 vCPUs (Intel Xeon)."]}}